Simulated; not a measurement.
{"formula": "CaO2", "space_group": "Immm", "property": "Seebeck coefficient against doping and temperature", "of": {"carriers": "electrons"}, "method": {"name": "Boltzmann equation at a constant relaxation time, on HSE06's bands with spin–orbit coupling, as our own script fitted them to its levels and r²SCAN's", "program": "The DFT code and BoltzTraP2 26.3.1", "known_error": "In our only tests with gaps over 1 eV in r²SCAN, on three oxides and TiCoSb, whose gaps reach 2.2 eV, it fell short of all 14 measured coefficients, typically by a third."}, "notes": ["BoltzTraP2 interpolated the bands from 546 k-points that symmetry leaves distinct, and misses further points near the edges by about 1 meV.", "Each mass is that of one parabolic band with as many electrons and the same conductivity or Seebeck coefficient.", "While one sign of carrier conducts, the coefficient depends on how the relaxation time changes with energy, and not on its length. The second set of values has scattering in proportion to the density of states, which in doped crystals missed measurements by more, nearly always falling short, and sometimes had the wrong sign.", "Doping only moves the Fermi level in the static crystal's bands, which is crude at 10²¹ per cm³. Phonon drag and polarons are left out, and whether the crystal can be so doped or so heated isn't calculated.", "The remaining notes are on the crystal's structure and ground state.", "The gap in r²SCAN is typically 20 to 30% too narrow, by our tests."], "caution": "Some of these results are doubtful; see the notes after them.", "values": {"net_doping_per_cm3": [1e+18, 1e+19, 1e+20, 1e+21], "seebeck_coefficient_microvolt_per_K": {"300 K": [-556, -359, -174, -59], "600 K": [-655, -457, -264, -105], "900 K": [-711, -513, -318, -140]}, "seebeck_coefficient_with_scattering_by_density_of_states_microvolt_per_K": {"300 K": [-501, -305, -128, -32], "600 K": [-595, -397, -207, -72], "900 K": [-655, -457, -263, -107]}, "seebeck_coefficient_by_axis_microvolt_per_K": {"a": {"300 K": [-554, -358, -173, -58], "600 K": [-652, -455, -262, -103], "900 K": [-708, -510, -315, -137]}, "b": {"300 K": [-557, -360, -176, -61], "600 K": [-658, -460, -267, -108], "900 K": [-715, -517, -321, -143]}, "c": {"300 K": [-542, -345, -159, -20], "600 K": [-618, -420, -225, -49], "900 K": [-657, -459, -262, -75]}}, "conductivity_over_relaxation_time_1e18_per_ohm_m_s": {"300 K": [0.044, 0.44, 4.3, 41], "600 K": [0.042, 0.42, 4.2, 40], "900 K": [0.041, 0.41, 4.1, 39]}, "conductivity_over_relaxation_time_by_axis_1e18_per_ohm_m_s": {"a": {"300 K": [0.03, 0.3, 3.0, 28], "600 K": [0.029, 0.29, 2.9, 27], "900 K": [0.028, 0.28, 2.8, 26]}, "b": {"300 K": [0.093, 0.93, 9.3, 91], "600 K": [0.092, 0.92, 9.2, 90], "900 K": [0.091, 0.91, 9.1, 89]}, "c": {"300 K": [0.0072, 0.072, 0.68, 3.9], "600 K": [0.0058, 0.058, 0.55, 3.3], "900 K": [0.0045, 0.045, 0.43, 2.9]}}, "fermi_level_above_the_conduction_band_bottom_eV": {"300 K": [-0.1, -0.04, 0.04, 0.2], "600 K": [-0.26, -0.14, -0.01, 0.19], "900 K": [-0.44, -0.26, -0.08, 0.17]}, "conductivity_mass_in_electron_masses": {"300 K": [0.65, 0.65, 0.65, 0.69], "600 K": [0.67, 0.67, 0.67, 0.7], "900 K": [0.69, 0.69, 0.69, 0.71]}, "seebeck_mass_in_electron_masses": {"300 K": [1.6, 1.6, 1.7, 2.0], "600 K": [1.7, 1.7, 1.8, 1.9], "900 K": [1.8, 1.8, 1.8, 1.8]}, "highest_power_factor_over_relaxation_time_1e10_W_per_m_K2_s": {"300 K": 14, "600 K": 45, "900 K": 77}, "doping_at_that_power_factor_per_cm3": {"300 K": 8e+20, "600 K": 8e+20, "900 K": 9e+20}, "seebeck_coefficient_at_that_power_factor_microvolt_per_K": {"300 K": -66, "600 K": -121, "900 K": -145}, "with_a_coefficient_of_at_least_100_microvolt_per_K": {"highest_power_factor_over_relaxation_time_1e10_W_per_m_K2_s": {"300 K": 14}, "doping_at_that_power_factor_per_cm3": {"300 K": 3e+20}, "seebeck_coefficient_at_that_power_factor_microvolt_per_K": {"300 K": -105}}, "gap_of_these_bands_eV": 4.13}, "structure": {"cell": {"a": 3.995, "b": 4.177, "c": 4.564}, "sites": [["Ca", "2a", 0, 0, 0], ["O", "4h", 0, 0.1785, 0.5]], "relaxed_in": "r²SCAN", "starting_structure": "a calculated one from the Alexandria database"}, "ground_state": {"method": "r²SCAN", "program": "dft", "energy_above_hull_meV_per_atom": 21, "magnetic_order": "none"}, "notes_on_the_results": {"notes": ["The bands are r²SCAN's, corrected by a fit to HSE06's own levels at 75 k-points. Near the edges the fit misses a point that is left out of it by about 3 meV, on average.", "The bands have a gap of 4.13 eV, against a gap of 2.57 eV in r²SCAN with spin–orbit coupling.", "Within 0.3 eV of their bottom, the conduction bands have minima at a point near k = (0, 0.51, 0.01) (2 valleys). Here k is in the reciprocal axes of the conventional cell. Valleys with a barrier of under 15 meV between them count as one.", "The values without an axis are for grains of all orientations side by side. It can conduct under 5% as well along c as it does at best, so the coefficient there is of little use.", "The highest power factor is sought among the dopings of 10¹⁷ to 10²¹ per cm³ that give the coefficient the carriers' own sign, and leave the Fermi level within 0.5 eV of the gap. At 300 K its coefficient is under 100 μV/K in size, so the carriers' own conduction of heat would leave a poor thermoelectric.", "The remaining notes are on the crystal's structure and ground state.", "The crystal lies 21 meV per atom above another structure of this formula, one from OQMD in space group C2/c."]}, "run_times": {"this_property": ["r²SCAN+SOC single point with band energies, 6 runs (3 atoms, 6×6×6 k-mesh): from 7 s (bands at 143 k-points) to 20 s (bands at 251 k-points) on 4 vCPUs (Intel Xeon), summing to 67 s.", "Gaussian-process model of a hybrid's correction to the bands, 3 runs: 1 s each on 4 vCPUs (AMD EPYC), summing to 3 s.", "HSE06+SOC single point with band energies, 2 runs (3 atoms, 5×5×5 k-mesh, light settings): 10 s (bands at 20 k-points) and 11 s (bands at 28 k-points) on 16 vCPUs.", "BoltzTraP2, band interpolation and Boltzmann transport (3 atoms, 3 bands, 546 irreducible k-points): 12 s on 4 vCPUs (AMD EPYC).", "BoltzTraP2, band interpolation and search for valleys (3 atoms, 3 bands, 546 irreducible k-points): 10 s on 4 vCPUs (AMD EPYC).", "Together these used 12 vCPU-minutes."]}}